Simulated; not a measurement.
{"formula": "CuAlTeS", "space_group": "I2_12_12_1", "property": "band gap under pressure", "method": {"name": "r²SCAN, from cells of slightly less and more volume with the shape and atoms relaxed, at 0 K", "program": "dft", "known_error": "In our tests of r²SCAN on nine mostly stiff crystals without moments, the gap's dE/d ln V was on average 1.0 eV from the measured one and its dE/dP 7 meV per GPa, though a soft crystal's error per GPa can be many times that."}, "notes": ["The slopes leave out spin–orbit coupling, which can change them.", "The remaining notes are on the crystal's structure and ground state.", "r²SCAN puts Cu's and Ag's filled d levels too high, so such a compound's gap is typically 0.6 to 1.1 eV too narrow, and can close."], "structure": {"cell": {"a": 5.676, "b": 5.689, "c": 11.198}, "sites": [["Cu", "4c", 0, 0.25, 0.1009], ["Al", "4c", 0, 0.25, 0.6105], ["Te", "4a", 0.2376, 0, 0.25], ["S", "4b", 0.25, 0.5139, 0]], "relaxed_in": "r²SCAN", "starting_structure": "a calculated one from the Open Quantum Materials Database"}, "values": {"gap_slope_with_pressure_meV_per_GPa": 15.6, "gap_slope_with_log_volume_eV": -1.05, "least_direct_gap_slope_with_log_volume_eV": -1.05, "hydrostatic_bulk_modulus_GPa": 67.3}, "ground_state": {"method": "r²SCAN", "program": "dft", "energy_above_hull_meV_per_atom": 71, "band_gap_eV": 1.18, "band_gap_with_spin_orbit_eV": 1.11, "magnetic_order": "none"}, "notes_on_the_results": {"notes": ["With 2% less and more volume (steps of 0.02 in ln V), and the shape and atoms relaxed, the pressure changes by +1.41 and −1.28 GPa, which is a bulk modulus of 67.3 GPa. Each 1% of volume changes a by 0.31%, b by 0.38% and c by 0.30%.", "The r²SCAN gap changes by +19 meV when squeezed and by −23 meV when stretched, so dE/d ln V is −1.05 eV and dE/dP is 15.6 meV per GPa.", "The gap stays direct, so the least direct gap has nearly the same slope."]}, "run_times": {"this_property": ["r²SCAN relaxation in a fixed cell, 6 runs (8 atoms, 200 k-points): from 8 s (1 step) to 20 s (4 steps) on 16 vCPUs (AMD EPYC), summing to 82 s.", "r²SCAN single point with band energies, 3 runs (8 atoms, 48 k-points): from 14 s (bands at 35 k-points) to 17 s (bands at 55 k-points) on 4 vCPUs (AMD EPYC), summing to 46 s.", "Together these used 25 vCPU-minutes."]}}